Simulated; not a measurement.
{"material": "amorphous Zn₀.₉Si₀.₁O₁.₁ on GaN", "family": "amorphous insulators on GaN and silicon carbide", "design": {"channel": "GaN", "host": "Zn", "guest": "Si", "share": 0.1, "nitrogen": 0}, "what": "one periodic stack of amorphous Zn₀.₉Si₀.₁O₁.₁ and GaN(0001), with two interfaces", "formula": "Ga120Zn62H18N120O85Si7", "method": "Quenched from the melt with the learned potential PET-MAD, and partly relaxed in r²SCAN with the channel's inner planes held. The barriers use this stack's line-up, HSE06 edges for the channel, and dielectric-dependent PBE0 edges for the vibrating glass. The channel is two mirrored halves, whose backs are capped with hydrogen and face each other across a gap.", "check_against_measurements": {"summary": "Barriers for holes were compared with 18 photoemission values from three groups, mostly of simple oxides on GaN. A change of insulator within one group's values was 0.63 eV off, against 1.03 eV for predicting no change, but among the metal oxides alone it was hardly better than predicting no change. Barriers for electrons failed the same check (1.6 eV off, no better than no change), and oxynitrides, the interface's own dipole and the other properties are unchecked.", "properties": {"barrier for holes": {"bar": "missed, with an error in a change of 0.63 eV, where 0.5 was allowed and predicting no change gives 1.03", "least_change_taken_as_resolved": "0.65 eV"}}, "failed": {"barrier for electrons": "an error in a change of 1.63 eV, against a bar of 0.50 and 1.60 for predicting no change"}}, "known_limit": "Against 12 measured cases on GaN and SiC, ten of this method's conduction edges were within about 0.8 eV, as often high as low. MgO's was about 3 eV too low, and that of an oxide of Al and Ti 1.5 eV too high. So a change in the barrier for electrons between insulators was no better than predicting none.", "caveats": ["By our own rule, a cell is partly crystallised if its cations' strongest Bragg peak is over half a perfect crystal's. Glassy ones have 0.15 to 0.4 of it, and some lie between.", "The hybrid's gaps of these glasses can miss those of real films by about 2 eV either way. Silica's is 9.9 eV against a measured 8.9 (Afanas'ev and Stesmans, 2000), and MgO's barriers on GaN are 2.3 eV for holes and 0.1 for electrons, against a measured 1.2 and 2.8 (Supardan and colleagues, 2019)."], "against_photoemission": "This very pair wasn't compared. In the check's ZnO on GaN, the barrier for holes is 0.71 eV below one group's measured value. This design may miss by another amount.", "quench_ps": 14.1, "partly_crystallised": false, "strongest_bragg_peak_of_the_cations": 0.314, "barriers_ev": {"electrons": -0.001, "holes": 0.594}, "r2scan_gap_at_one_k_point_ev": 2.186, "largest_force_left_ev_angstrom": 0.122, "structure_from_learned_potential": {"lattice_angstrom": [[9.567, 5.524, 0.0], [-9.567, 5.524, 0.0], [0.0, 0.0, 49.047]], "sites_fractional": [["Ga", 0.9988, 0.4967, 0.5724], ["Ga", 0.1685, 0.8335, 0.5717], ["Ga", 0.0008, 0.9997, 0.5715], ["Ga", 0.1639, 0.3344, 0.5714], ["Ga", 0.3334, 0.6657, 0.5716], ["Ga", 0.335, 0.1658, 0.5714], ["Ga", 0.5002, 0.5019, 0.5713], ["Ga", 0.6669, 0.833, 0.5715], ["Ga", 0.4999, 0.0009, 0.5708], ["Ga", 0.667, 0.3393, 0.5716], ["Ga", 0.837, 0.668, 0.5724], ["Ga", 0.8328, 0.1653, 0.5728], ["N", 0.1647, 0.6646, 0.5592], ["N", 0.3333, 0.9998, 0.5584], ["N", 0.1683, 0.1679, 0.5593], ["N", 0.3321, 0.4992, 0.5585], ["N", 0.5002, 0.8339, 0.5587], ["N", 0.4989, 0.3335, 0.5586], ["N", 0.6695, 0.6672, 0.5591], ["N", 0.8342, 0.0009, 0.559], ["N", 0.668, 0.1699, 0.5596], ["N", 0.8354, 0.5016, 0.5589], ["N", 0.0022, 0.834, 0.5589], ["N", 0.9967, 0.3308, 0.5588], ["Ga", 0.1662, 0.6662, 0.5193], ["Ga", 0.3331, 0.9999, 0.5188], ["Ga", 0.167, 0.1669, 0.5192], ["Ga", 0.3332, 0.4999, 0.5189], ["Ga", 0.5, 0.8332, 0.519], ["Ga", 0.4999, 0.3333, 0.5189], ["Ga", 0.6674, 0.6668, 0.5192], ["Ga", 0.8335, 0.0004, 0.5192], ["Ga", 0.6673, 0.1674, 0.5194], ["Ga", 0.8339, 0.5005, 0.5192], ["Ga", 0.0002, 0.8332, 0.5191], ["Ga", 0.9993, 0.333, 0.5191], ["N", 0.0, 0.5, 0.506], ["N", 0.1667, 0.8333, 0.506], ["N", 0.0, 0.0, 0.506], ["N", 0.1667, 0.3333, 0.506], ["N", 0.3333, 0.6667, 0.506], ["N", 0.3333, 0.1667, 0.506], ["N", 0.5, 0.5, 0.506], ["N", 0.6667, 0.8333, 0.506], ["N", 0.5, 0.0, 0.506], ["N", 0.6667, 0.3333, 0.506], ["N", 0.8333, 0.6667, 0.506], ["N", 0.8333, 0.1667, 0.506], ["Ga", 0.0, 0.5, 0.4661], ["Ga", 0.1667, 0.8333, 0.4661], ["Ga", 0.0, 0.0, 0.4661], ["Ga", 0.1667, 0.3333, 0.4661], ["Ga", 0.3333, 0.6667, 0.4661], ["Ga", 0.3333, 0.1667, 0.4661], ["Ga", 0.5, 0.5, 0.4661], ["Ga", 0.6667, 0.8333, 0.4661], ["Ga", 0.5, 0.0, 0.4661], ["Ga", 0.6667, 0.3333, 0.4661], ["Ga", 0.8333, 0.6667, 0.4661], ["Ga", 0.8333, 0.1667, 0.4661], ["N", 0.1667, 0.6667, 0.4531], ["N", 0.3333, 1.0, 0.4531], ["N", 0.1667, 0.1667, 0.4531], ["N", 0.3333, 0.5, 0.4531], ["N", 0.5, 0.8333, 0.4531], ["N", 0.5, 0.3333, 0.4531], ["N", 0.6667, 0.6667, 0.4531], ["N", 0.8333, 1.0, 0.4531], ["N", 0.6667, 0.1667, 0.4531], ["N", 0.8333, 0.5, 0.4531], ["N", 0.0, 0.8333, 0.4531], ["N", 1.0, 0.3333, 0.4531], ["Ga", 0.1667, 0.6667, 0.4132], ["Ga", 0.3333, 1.0, 0.4132], ["Ga", 0.1667, 0.1667, 0.4132], ["Ga", 0.3333, 0.5, 0.4132], ["Ga", 0.5, 0.8333, 0.4132], ["Ga", 0.5, 0.3333, 0.4132], ["Ga", 0.6667, 0.6667, 0.4132], ["Ga", 0.8333, 1.0, 0.4132], ["Ga", 0.6667, 0.1667, 0.4132], ["Ga", 0.8333, 0.5, 0.4132], ["Ga", 0.0, 0.8333, 0.4132], ["Ga", 1.0, 0.3333, 0.4132], ["N", 0.0, 0.5, 0.4001], ["N", 0.1667, 0.8333, 0.4001], ["N", 0.0, 0.0, 0.4001], ["N", 0.1667, 0.3333, 0.4001], ["N", 0.3333, 0.6667, 0.4001], ["N", 0.3333, 0.1667, 0.4001], ["N", 0.5, 0.5, 0.4001], ["N", 0.6667, 0.8333, 0.4001], ["N", 0.5, 0.0, 0.4001], ["N", 0.6667, 0.3333, 0.4001], ["N", 0.8333, 0.6667, 0.4001], ["N", 0.8333, 0.1667, 0.4001], ["Ga", 0.0, 0.5, 0.3602], ["Ga", 0.1667, 0.8333, 0.3602], ["Ga", 0.0, 0.0, 0.3602], ["Ga", 0.1667, 0.3333, 0.3602], ["Ga", 0.3333, 0.6667, 0.3602], ["Ga", 0.3333, 0.1667, 0.3602], ["Ga", 0.5, 0.5, 0.3602], ["Ga", 0.6667, 0.8333, 0.3602], ["Ga", 0.5, 0.0, 0.3602], ["Ga", 0.6667, 0.3333, 0.3602], ["Ga", 0.8333, 0.6667, 0.3602], ["Ga", 0.8333, 0.1667, 0.3602], ["N", 0.1667, 0.6667, 0.3472], ["N", 0.3333, 1.0, 0.3472], ["N", 0.1667, 0.1667, 0.3472], ["N", 0.3333, 0.5, 0.3472], ["N", 0.5, 0.8333, 0.3472], ["N", 0.5, 0.3333, 0.3472], ["N", 0.6667, 0.6667, 0.3472], ["N", 0.8333, 1.0, 0.3472], ["N", 0.6667, 0.1667, 0.3472], ["N", 0.8333, 0.5, 0.3472], ["N", 0.0, 0.8333, 0.3472], ["N", 1.0, 0.3333, 0.3472], ["H", 0.3333, 1.0, 0.3264], ["H", 0.1667, 0.1667, 0.3264], ["H", 0.3333, 0.5, 0.3264], ["H", 0.5, 0.8333, 0.3264], ["H", 0.6667, 0.6667, 0.3264], ["H", 0.6667, 0.1667, 0.3264], ["H", 0.8333, 0.5, 0.3264], ["H", 0.0, 0.8333, 0.3264], ["H", 1.0, 0.3333, 0.3264], ["Ga", 0.9977, 0.4954, 0.0002], ["Ga", 0.1702, 0.8299, 0.0014], ["Ga", 0.0023, 0.9972, 0.9992], ["Ga", 0.1653, 0.3297, 0.0006], ["Ga", 0.3286, 0.6626, 0.001], ["Ga", 0.3332, 0.1654, 0.9994], ["Ga", 0.5005, 0.4999, 0.9991], ["Ga", 0.6687, 0.8325, 0.999], ["Ga", 0.5034, 0.0031, 0.0008], ["Ga", 0.6668, 0.3319, 0.0006], ["Ga", 0.8338, 0.6659, 0.0009], ["Ga", 0.8343, 0.1642, 0.9999], ["N", 0.1642, 0.6626, 0.0138], ["N", 0.3343, 0.9995, 0.0129], ["N", 0.1676, 0.1647, 0.013], ["N", 0.333, 0.4986, 0.0127], ["N", 0.499, 0.8312, 0.012], ["N", 0.4992, 0.3323, 0.0127], ["N", 0.6663, 0.6658, 0.0127], ["N", 0.8351, 0.9971, 0.0126], ["N", 0.6689, 0.1669, 0.0137], ["N", 0.8324, 0.4987, 0.0134], ["N", 0.0034, 0.8313, 0.0131], ["N", 0.0004, 0.3308, 0.0135], ["Ga", 0.166, 0.6658, 0.0534], ["Ga", 0.3336, 0.0005, 0.053], ["Ga", 0.1668, 0.1662, 0.0528], ["Ga", 0.3335, 0.4996, 0.0528], ["Ga", 0.5003, 0.8331, 0.0526], ["Ga", 0.4999, 0.3333, 0.0526], ["Ga", 0.6664, 0.6666, 0.0527], ["Ga", 0.8338, 0.9997, 0.0525], ["Ga", 0.6675, 0.1671, 0.0532], ["Ga", 0.8333, 0.4998, 0.053], ["Ga", 0.0004, 0.8334, 0.0529], ["Ga", 0.0, 0.3329, 0.053], ["N", 0.0, 0.5, 0.066], ["N", 0.1667, 0.8333, 0.066], ["N", 0.0, 0.0, 0.066], ["N", 0.1667, 0.3333, 0.066], ["N", 0.3333, 0.6667, 0.066], ["N", 0.3333, 0.1667, 0.066], ["N", 0.5, 0.5, 0.066], ["N", 0.6667, 0.8333, 0.066], ["N", 0.5, 0.0, 0.066], ["N", 0.6667, 0.3333, 0.066], ["N", 0.8333, 0.6667, 0.066], ["N", 0.8333, 0.1667, 0.066], ["Ga", 0.0, 0.5, 0.1059], ["Ga", 0.1667, 0.8333, 0.1059], ["Ga", 0.0, 0.0, 0.1059], ["Ga", 0.1667, 0.3333, 0.1059], ["Ga", 0.3333, 0.6667, 0.1059], ["Ga", 0.3333, 0.1667, 0.1059], ["Ga", 0.5, 0.5, 0.1059], ["Ga", 0.6667, 0.8333, 0.1059], ["Ga", 0.5, 0.0, 0.1059], ["Ga", 0.6667, 0.3333, 0.1059], ["Ga", 0.8333, 0.6667, 0.1059], ["Ga", 0.8333, 0.1667, 0.1059], ["N", 0.1667, 0.6667, 0.119], ["N", 0.3333, 1.0, 0.119], ["N", 0.1667, 0.1667, 0.119], ["N", 0.3333, 0.5, 0.119], ["N", 0.5, 0.8333, 0.119], ["N", 0.5, 0.3333, 0.119], ["N", 0.6667, 0.6667, 0.119], ["N", 0.8333, 1.0, 0.119], ["N", 0.6667, 0.1667, 0.119], ["N", 0.8333, 0.5, 0.119], ["N", 0.0, 0.8333, 0.119], ["N", 1.0, 0.3333, 0.119], ["Ga", 0.1667, 0.6667, 0.1589], ["Ga", 0.3333, 1.0, 0.1589], ["Ga", 0.1667, 0.1667, 0.1589], ["Ga", 0.3333, 0.5, 0.1589], ["Ga", 0.5, 0.8333, 0.1589], ["Ga", 0.5, 0.3333, 0.1589], ["Ga", 0.6667, 0.6667, 0.1589], ["Ga", 0.8333, 1.0, 0.1589], ["Ga", 0.6667, 0.1667, 0.1589], ["Ga", 0.8333, 0.5, 0.1589], ["Ga", 0.0, 0.8333, 0.1589], ["Ga", 1.0, 0.3333, 0.1589], ["N", 0.0, 0.5, 0.1719], ["N", 0.1667, 0.8333, 0.1719], ["N", 0.0, 0.0, 0.1719], ["N", 0.1667, 0.3333, 0.1719], ["N", 0.3333, 0.6667, 0.1719], ["N", 0.3333, 0.1667, 0.1719], ["N", 0.5, 0.5, 0.1719], ["N", 0.6667, 0.8333, 0.1719], ["N", 0.5, 0.0, 0.1719], ["N", 0.6667, 0.3333, 0.1719], ["N", 0.8333, 0.6667, 0.1719], ["N", 0.8333, 0.1667, 0.1719], ["Ga", 0.0, 0.5, 0.2118], ["Ga", 0.1667, 0.8333, 0.2118], ["Ga", 0.0, 0.0, 0.2118], ["Ga", 0.1667, 0.3333, 0.2118], ["Ga", 0.3333, 0.6667, 0.2118], ["Ga", 0.3333, 0.1667, 0.2118], ["Ga", 0.5, 0.5, 0.2118], ["Ga", 0.6667, 0.8333, 0.2118], ["Ga", 0.5, 0.0, 0.2118], ["Ga", 0.6667, 0.3333, 0.2118], ["Ga", 0.8333, 0.6667, 0.2118], ["Ga", 0.8333, 0.1667, 0.2118], ["N", 0.1667, 0.6667, 0.2249], ["N", 0.3333, 1.0, 0.2249], ["N", 0.1667, 0.1667, 0.2249], ["N", 0.3333, 0.5, 0.2249], ["N", 0.5, 0.8333, 0.2249], ["N", 0.5, 0.3333, 0.2249], ["N", 0.6667, 0.6667, 0.2249], ["N", 0.8333, 1.0, 0.2249], ["N", 0.6667, 0.1667, 0.2249], ["N", 0.8333, 0.5, 0.2249], ["N", 0.0, 0.8333, 0.2249], ["N", 1.0, 0.3333, 0.2249], ["H", 0.3333, 1.0, 0.2457], ["H", 0.1667, 0.1667, 0.2457], ["H", 0.3333, 0.5, 0.2457], ["H", 0.5, 0.8333, 0.2457], ["H", 0.6667, 0.6667, 0.2457], ["H", 0.6667, 0.1667, 0.2457], ["H", 0.8333, 0.5, 0.2457], ["H", 0.0, 0.8333, 0.2457], ["H", 1.0, 0.3333, 0.2457], ["O", 0.9405, 0.8766, 0.7637], ["Zn", 0.1583, 0.3376, 0.8893], ["Zn", 0.7664, 0.7131, 0.82], ["Zn", 0.5018, 0.3374, 0.9466], ["O", 0.6255, 0.6647, 0.788], ["O", 0.9184, 0.0322, 0.6579], ["Zn", 0.1114, 0.7167, 0.7412], ["O", 0.498, 0.8383, 0.6505], ["Zn", 0.3394, 0.8268, 0.6262], ["Zn", 0.8179, 0.3278, 0.6261], ["O", 0.7025, 0.904, 0.7435], ["O", 0.0042, 0.4695, 0.8169], ["O", 0.8298, 0.1606, 0.8497], ["Zn", 0.0303, 0.9368, 0.7304], ["Zn", 0.6842, 0.1786, 0.9451], ["O", 0.1949, 0.7292, 0.7751], ["O", 0.2528, 0.9598, 0.8151], ["O", 0.1233, 0.6152, 0.7094], ["O", 0.6659, 0.3564, 0.6097], ["O", 0.8142, 0.9524, 0.8825], ["Zn", 0.161, 0.158, 0.9446], ["O", 0.6389, 0.7022, 0.9071], ["Zn", 0.6531, 0.9897, 0.6253], ["O", 0.8334, 0.1681, 0.9627], ["O", 0.9878, 0.4863, 0.963], ["O", 0.3168, 0.485, 0.9076], ["O", 0.0897, 0.3717, 0.7376], ["O", 0.694, 0.6897, 0.6518], ["O", 0.3206, 0.4105, 0.7028], ["Zn", 0.6385, 0.1388, 0.8513], ["Zn", 0.4463, 0.5065, 0.7819], ["Si", 0.2392, 0.7226, 0.9415], ["Zn", 0.8322, 0.8384, 0.6282], ["O", 0.3817, 0.83, 0.9251], ["Zn", 0.5111, 0.6698, 0.6339], ["O", 0.0044, 0.9976, 0.6093], ["Zn", 0.3219, 0.4889, 0.9461], ["Zn", 0.4871, 0.786, 0.7461], ["Zn", 0.259, 0.5589, 0.7205], ["O", 0.3951, 0.584, 0.7494], ["Zn", 0.0226, 0.6179, 0.7928], ["Si", 0.4871, 0.8781, 0.6825], ["O", 0.9567, 0.1861, 0.7886], ["O", 0.2862, 0.7143, 0.8651], ["Zn", 0.2319, 0.2786, 0.8303], ["O", 0.3333, 0.6654, 0.6088], ["O", 0.1534, 0.3334, 0.6094], ["O", 0.3429, 0.5227, 0.654], ["O", 0.4872, 0.4928, 0.9615], ["O", 0.6691, 0.2123, 0.6536], ["O", 0.5156, 0.0196, 0.963], ["O", 0.9182, 0.5538, 0.7552], ["Zn", 0.9837, 0.4898, 0.8995], ["Zn", 0.8837, 0.0175, 0.8445], ["O", 0.5027, 0.4053, 0.6639], ["O", 0.6526, 0.985, 0.6909], ["Zn", 0.1706, 0.0011, 0.6267], ["O", 0.1713, 0.8903, 0.7189], ["Zn", 0.8362, 0.5052, 0.9475], ["O", 0.5571, 0.7666, 0.8625], ["Zn", 0.8923, 0.6696, 0.8839], ["Zn", 0.7443, 0.7574, 0.7551], ["O", 0.2283, 0.2527, 0.6568], ["Zn", 0.8417, 0.4685, 0.8372], ["O", 0.6658, 0.6584, 0.7187], ["O", 0.1228, 0.6619, 0.9182], ["O", 0.3366, 0.1649, 0.9609], ["Zn", 0.5413, 0.8668, 0.9442], ["Si", 0.1864, 0.0102, 0.8378], ["O", 0.5198, 0.9271, 0.7743], ["Zn", 0.1742, 0.7865, 0.6836], ["O", 0.8029, 0.4975, 0.6776], ["O", 0.9844, 0.5791, 0.8653], ["Zn", 0.3347, 0.178, 0.8899], ["O", 0.0268, 0.9875, 0.9624], ["O", 0.281, 0.3566, 0.7945], ["O", 0.2722, 0.9971, 0.908], ["O", 0.2927, 0.6404, 0.9625], ["O", 0.0831, 0.0982, 0.7039], ["Zn", 0.0093, 0.1671, 0.6286], ["O", 0.6646, 0.335, 0.9623], ["Zn", 0.3659, 0.0169, 0.9413], ["Zn", 0.092, 0.2766, 0.7033], ["Si", 0.4419, 0.8082, 0.8516], ["O", 0.5672, 0.4221, 0.7569], ["Zn", 0.7477, 0.5289, 0.7731], ["Si", 0.3521, 0.3971, 0.6704], ["O", 0.9912, 0.4818, 0.6107], ["O", 0.7818, 0.8973, 0.8144], ["O", 0.4969, 0.0057, 0.609], ["Zn", 0.1379, 0.5506, 0.8476], ["Zn", 0.9793, 0.4995, 0.6822], ["O", 0.1602, 0.3214, 0.9623], ["O", 0.1542, 0.1683, 0.9049], ["Zn", 0.7122, 0.8532, 0.7057], ["O", 0.4864, 0.9671, 0.8584], ["Zn", 0.7618, 0.6445, 0.6858], ["O", 0.8386, 0.5948, 0.8081], ["O", 0.1425, 0.3663, 0.8502], ["O", 0.9325, 0.8081, 0.9133], ["O", 0.7442, 0.2404, 0.7438], ["Zn", 0.618, 0.3275, 0.6791], ["O", 0.2975, 0.1684, 0.851], ["O", 0.828, 0.1594, 0.6117], ["O", 0.6693, 0.8367, 0.609], ["O", 0.8905, 0.8532, 0.6963], ["O", 0.3788, 0.9379, 0.68], ["Zn", 0.4956, 0.5109, 0.9029], ["Zn", 0.2411, 0.8368, 0.886], ["Zn", 0.9317, 0.3961, 0.7436], ["O", 0.4977, 0.3378, 0.9063], ["O", 0.0658, 0.0502, 0.8263], ["Zn", 0.1307, 0.3212, 0.7719], ["Si", 0.6955, 0.7869, 0.8782], ["Zn", 0.9684, 0.2819, 0.8228], ["Zn", 0.0317, 0.8265, 0.9466], ["O", 0.6667, 0.8294, 0.9612], ["Zn", 0.3412, 0.0473, 0.708], ["O", 0.179, 0.8389, 0.61], ["Zn", 0.059, 0.975, 0.8946], ["Zn", 0.665, 0.3307, 0.8921], ["Zn", 0.0092, 0.6633, 0.6258], ["O", 0.6755, 0.1685, 0.9067], ["O", 0.4935, 0.4984, 0.6087], ["O", 0.1035, 0.9347, 0.6629], ["O", 0.1941, 0.8194, 0.9621], ["O", 0.8451, 0.6736, 0.9631], ["Zn", 0.9951, 0.3258, 0.947], ["Zn", 0.7844, 0.1648, 0.6784], ["O", 0.8513, 0.6717, 0.6105], ["O", 0.4358, 0.7578, 0.7057], ["Zn", 0.7643, 0.7603, 0.9387], ["O", 0.4951, 0.2212, 0.7087], ["O", 0.1207, 0.6464, 0.6541], ["O", 0.8111, 0.4995, 0.9092], ["Zn", 0.5969, 0.8323, 0.7993], ["O", 0.7625, 0.7075, 0.8607], ["Zn", 0.6604, 0.5218, 0.63], ["Zn", 0.3248, 0.3301, 0.6212], ["Zn", 0.9515, 0.0083, 0.7902], ["Zn", 0.489, 0.4981, 0.7274], ["Zn", 0.1832, 0.5164, 0.6314], ["Zn", 0.5178, 0.1776, 0.6257], ["Zn", 0.6035, 0.2878, 0.7407], ["Si", 0.0072, 0.9883, 0.6783], ["O", 0.3405, 0.1627, 0.6104], ["Zn", 0.8264, 0.1522, 0.8906], ["O", 0.988, 0.3206, 0.9071], ["O", 0.6769, 0.3228, 0.8528], ["O", 0.1135, 0.8995, 0.8632], ["O", 0.4247, 0.7731, 0.8192], ["Zn", 0.3413, 0.8713, 0.7968], ["O", 0.9664, 0.3147, 0.6808], ["Zn", 0.6969, 0.0642, 0.7564]]}, "structure_after_r2scan": {"lattice_angstrom": [[9.567, 5.524, 0.0], [-9.567, 5.524, 0.0], [0.0, 0.0, 49.047]], "sites_fractional": [["Ga", 0.0005, 0.4994, 0.5731], ["Ga", 0.1695, 0.8364, 0.5727], ["Ga", 0.0003, 0.0017, 0.5715], ["Ga", 0.1654, 0.3373, 0.5716], ["Ga", 0.3347, 0.6687, 0.5729], ["Ga", 0.3361, 0.1677, 0.5717], ["Ga", 0.5018, 0.5043, 0.5716], ["Ga", 0.6677, 0.8346, 0.5716], ["Ga", 0.5005, 0.0027, 0.5714], ["Ga", 0.6673, 0.341, 0.5717], ["Ga", 0.8387, 0.6687, 0.5729], ["Ga", 0.8326, 0.1677, 0.5722], ["N", 0.1663, 0.6676, 0.5599], ["N", 0.3339, 0.0013, 0.5587], ["N", 0.1689, 0.1698, 0.5595], ["N", 0.3336, 0.5028, 0.5589], ["N", 0.5007, 0.8356, 0.559], ["N", 0.4994, 0.3356, 0.5586], ["N", 0.6715, 0.669, 0.5593], ["N", 0.8341, 0.0028, 0.5587], ["N", 0.6674, 0.1716, 0.5594], ["N", 0.8367, 0.5029, 0.559], ["N", 0.0031, 0.836, 0.5592], ["N", 0.9981, 0.3338, 0.5589], ["Ga", 0.1665, 0.6667, 0.5198], ["Ga", 0.3331, 0.9999, 0.519], ["Ga", 0.1671, 0.1672, 0.5194], ["Ga", 0.3334, 0.5006, 0.5193], ["Ga", 0.4998, 0.8333, 0.5193], ["Ga", 0.4999, 0.3336, 0.519], ["Ga", 0.6678, 0.667, 0.5194], ["Ga", 0.8334, 0.0005, 0.5191], ["Ga", 0.667, 0.1675, 0.5194], ["Ga", 0.8342, 0.5007, 0.5193], ["Ga", 0.0004, 0.8333, 0.5194], ["Ga", 0.9996, 0.3336, 0.5192], ["N", 0.0, 0.5, 0.506], ["N", 0.1667, 0.8333, 0.506], ["N", 0.0, 0.0, 0.506], ["N", 0.1667, 0.3333, 0.506], ["N", 0.3333, 0.6667, 0.506], ["N", 0.3333, 0.1667, 0.506], ["N", 0.5, 0.5, 0.506], ["N", 0.6667, 0.8333, 0.506], ["N", 0.5, 0.0, 0.506], ["N", 0.6667, 0.3333, 0.506], ["N", 0.8333, 0.6667, 0.506], ["N", 0.8333, 0.1667, 0.506], ["Ga", 0.0, 0.5, 0.4661], ["Ga", 0.1667, 0.8333, 0.4661], ["Ga", 0.0, 0.0, 0.4661], ["Ga", 0.1667, 0.3333, 0.4661], ["Ga", 0.3333, 0.6667, 0.4661], ["Ga", 0.3333, 0.1667, 0.4661], ["Ga", 0.5, 0.5, 0.4661], ["Ga", 0.6667, 0.8333, 0.4661], ["Ga", 0.5, 0.0, 0.4661], ["Ga", 0.6667, 0.3333, 0.4661], ["Ga", 0.8333, 0.6667, 0.4661], ["Ga", 0.8333, 0.1667, 0.4661], ["N", 0.1667, 0.6667, 0.4531], ["N", 0.3333, 1.0, 0.4531], ["N", 0.1667, 0.1667, 0.4531], ["N", 0.3333, 0.5, 0.4531], ["N", 0.5, 0.8333, 0.4531], ["N", 0.5, 0.3333, 0.4531], ["N", 0.6667, 0.6667, 0.4531], ["N", 0.8333, 1.0, 0.4531], ["N", 0.6667, 0.1667, 0.4531], ["N", 0.8333, 0.5, 0.4531], ["N", 0.0, 0.8333, 0.4531], ["N", 1.0, 0.3333, 0.4531], ["Ga", 0.1667, 0.6667, 0.4132], ["Ga", 0.3333, 1.0, 0.4132], ["Ga", 0.1667, 0.1667, 0.4132], ["Ga", 0.3333, 0.5, 0.4132], ["Ga", 0.5, 0.8333, 0.4132], ["Ga", 0.5, 0.3333, 0.4132], ["Ga", 0.6667, 0.6667, 0.4132], ["Ga", 0.8333, 1.0, 0.4132], ["Ga", 0.6667, 0.1667, 0.4132], ["Ga", 0.8333, 0.5, 0.4132], ["Ga", 0.0, 0.8333, 0.4132], ["Ga", 1.0, 0.3333, 0.4132], ["N", 0.0, 0.5, 0.4001], ["N", 0.1667, 0.8333, 0.4001], ["N", 0.0, 0.0, 0.4001], ["N", 0.1667, 0.3333, 0.4001], ["N", 0.3333, 0.6667, 0.4001], ["N", 0.3333, 0.1667, 0.4001], ["N", 0.5, 0.5, 0.4001], ["N", 0.6667, 0.8333, 0.4001], ["N", 0.5, 0.0, 0.4001], ["N", 0.6667, 0.3333, 0.4001], ["N", 0.8333, 0.6667, 0.4001], ["N", 0.8333, 0.1667, 0.4001], ["Ga", 0.0, 0.5, 0.3602], ["Ga", 0.1667, 0.8333, 0.3602], ["Ga", 0.0, 0.0, 0.3602], ["Ga", 0.1667, 0.3333, 0.3602], ["Ga", 0.3333, 0.6667, 0.3602], ["Ga", 0.3333, 0.1667, 0.3602], ["Ga", 0.5, 0.5, 0.3602], ["Ga", 0.6667, 0.8333, 0.3602], ["Ga", 0.5, 0.0, 0.3602], ["Ga", 0.6667, 0.3333, 0.3602], ["Ga", 0.8333, 0.6667, 0.3602], ["Ga", 0.8333, 0.1667, 0.3602], ["N", 0.1667, 0.6667, 0.3472], ["N", 0.3333, 1.0, 0.3472], ["N", 0.1667, 0.1667, 0.3472], ["N", 0.3333, 0.5, 0.3472], ["N", 0.5, 0.8333, 0.3472], ["N", 0.5, 0.3333, 0.3472], ["N", 0.6667, 0.6667, 0.3472], ["N", 0.8333, 1.0, 0.3472], ["N", 0.6667, 0.1667, 0.3472], ["N", 0.8333, 0.5, 0.3472], ["N", 0.0, 0.8333, 0.3472], ["N", 1.0, 0.3333, 0.3472], ["H", 0.3333, 1.0, 0.3264], ["H", 0.1667, 0.1667, 0.3264], ["H", 0.3333, 0.5, 0.3264], ["H", 0.5, 0.8333, 0.3264], ["H", 0.6667, 0.6667, 0.3264], ["H", 0.6667, 0.1667, 0.3264], ["H", 0.8333, 0.5, 0.3264], ["H", 0.0, 0.8333, 0.3264], ["H", 1.0, 0.3333, 0.3264], ["Ga", 0.9962, 0.4948, 0.0001], ["Ga", 0.1689, 0.8294, 0.0012], ["Ga", 0.0013, 0.9962, 0.9989], ["Ga", 0.164, 0.3284, 0.0003], ["Ga", 0.3268, 0.6616, 0.0009], ["Ga", 0.3318, 0.1644, 0.9991], ["Ga", 0.4995, 0.4992, 0.9989], ["Ga", 0.6675, 0.8319, 0.999], ["Ga", 0.502, 0.0023, 0.0006], ["Ga", 0.6652, 0.3314, 0.0005], ["Ga", 0.8332, 0.6657, 0.0008], ["Ga", 0.833, 0.1635, 0.9997], ["N", 0.1629, 0.662, 0.0138], ["N", 0.3332, 0.999, 0.0128], ["N", 0.1666, 0.1639, 0.0129], ["N", 0.332, 0.4979, 0.0126], ["N", 0.4975, 0.8305, 0.0119], ["N", 0.4978, 0.3316, 0.0126], ["N", 0.6653, 0.6651, 0.0127], ["N", 0.8344, 0.9967, 0.0125], ["N", 0.6679, 0.1665, 0.0136], ["N", 0.8312, 0.498, 0.0134], ["N", 0.0027, 0.8309, 0.0131], ["N", 0.9996, 0.3303, 0.0134], ["Ga", 0.1658, 0.6658, 0.0533], ["Ga", 0.3335, 0.0005, 0.0528], ["Ga", 0.1666, 0.1662, 0.0526], ["Ga", 0.3333, 0.4994, 0.0527], ["Ga", 0.5001, 0.8331, 0.0525], ["Ga", 0.4996, 0.3332, 0.0525], ["Ga", 0.6662, 0.6664, 0.0526], ["Ga", 0.8338, 0.9997, 0.0524], ["Ga", 0.6674, 0.1671, 0.053], ["Ga", 0.8331, 0.4998, 0.0529], ["Ga", 0.0004, 0.8334, 0.0529], ["Ga", 0.9999, 0.3329, 0.0529], ["N", 0.0, 0.5, 0.066], ["N", 0.1667, 0.8333, 0.066], ["N", 0.0, 0.0, 0.066], ["N", 0.1667, 0.3333, 0.066], ["N", 0.3333, 0.6667, 0.066], ["N", 0.3333, 0.1667, 0.066], ["N", 0.5, 0.5, 0.066], ["N", 0.6667, 0.8333, 0.066], ["N", 0.5, 0.0, 0.066], ["N", 0.6667, 0.3333, 0.066], ["N", 0.8333, 0.6667, 0.066], ["N", 0.8333, 0.1667, 0.066], ["Ga", 0.0, 0.5, 0.1059], ["Ga", 0.1667, 0.8333, 0.1059], ["Ga", 0.0, 0.0, 0.1059], ["Ga", 0.1667, 0.3333, 0.1059], ["Ga", 0.3333, 0.6667, 0.1059], ["Ga", 0.3333, 0.1667, 0.1059], ["Ga", 0.5, 0.5, 0.1059], ["Ga", 0.6667, 0.8333, 0.1059], ["Ga", 0.5, 0.0, 0.1059], ["Ga", 0.6667, 0.3333, 0.1059], ["Ga", 0.8333, 0.6667, 0.1059], ["Ga", 0.8333, 0.1667, 0.1059], ["N", 0.1667, 0.6667, 0.119], ["N", 0.3333, 1.0, 0.119], ["N", 0.1667, 0.1667, 0.119], ["N", 0.3333, 0.5, 0.119], ["N", 0.5, 0.8333, 0.119], ["N", 0.5, 0.3333, 0.119], ["N", 0.6667, 0.6667, 0.119], ["N", 0.8333, 1.0, 0.119], ["N", 0.6667, 0.1667, 0.119], ["N", 0.8333, 0.5, 0.119], ["N", 0.0, 0.8333, 0.119], ["N", 1.0, 0.3333, 0.119], ["Ga", 0.1667, 0.6667, 0.1589], ["Ga", 0.3333, 1.0, 0.1589], ["Ga", 0.1667, 0.1667, 0.1589], ["Ga", 0.3333, 0.5, 0.1589], ["Ga", 0.5, 0.8333, 0.1589], ["Ga", 0.5, 0.3333, 0.1589], ["Ga", 0.6667, 0.6667, 0.1589], ["Ga", 0.8333, 1.0, 0.1589], ["Ga", 0.6667, 0.1667, 0.1589], ["Ga", 0.8333, 0.5, 0.1589], ["Ga", 0.0, 0.8333, 0.1589], ["Ga", 1.0, 0.3333, 0.1589], ["N", 0.0, 0.5, 0.1719], ["N", 0.1667, 0.8333, 0.1719], ["N", 0.0, 0.0, 0.1719], ["N", 0.1667, 0.3333, 0.1719], ["N", 0.3333, 0.6667, 0.1719], ["N", 0.3333, 0.1667, 0.1719], ["N", 0.5, 0.5, 0.1719], ["N", 0.6667, 0.8333, 0.1719], ["N", 0.5, 0.0, 0.1719], ["N", 0.6667, 0.3333, 0.1719], ["N", 0.8333, 0.6667, 0.1719], ["N", 0.8333, 0.1667, 0.1719], ["Ga", 0.0, 0.5, 0.2118], ["Ga", 0.1667, 0.8333, 0.2118], ["Ga", 0.0, 0.0, 0.2118], ["Ga", 0.1667, 0.3333, 0.2118], ["Ga", 0.3333, 0.6667, 0.2118], ["Ga", 0.3333, 0.1667, 0.2118], ["Ga", 0.5, 0.5, 0.2118], ["Ga", 0.6667, 0.8333, 0.2118], ["Ga", 0.5, 0.0, 0.2118], ["Ga", 0.6667, 0.3333, 0.2118], ["Ga", 0.8333, 0.6667, 0.2118], ["Ga", 0.8333, 0.1667, 0.2118], ["N", 0.1667, 0.6667, 0.2249], ["N", 0.3333, 1.0, 0.2249], ["N", 0.1667, 0.1667, 0.2249], ["N", 0.3333, 0.5, 0.2249], ["N", 0.5, 0.8333, 0.2249], ["N", 0.5, 0.3333, 0.2249], ["N", 0.6667, 0.6667, 0.2249], ["N", 0.8333, 1.0, 0.2249], ["N", 0.6667, 0.1667, 0.2249], ["N", 0.8333, 0.5, 0.2249], ["N", 0.0, 0.8333, 0.2249], ["N", 1.0, 0.3333, 0.2249], ["H", 0.3333, 1.0, 0.2457], ["H", 0.1667, 0.1667, 0.2457], ["H", 0.3333, 0.5, 0.2457], ["H", 0.5, 0.8333, 0.2457], ["H", 0.6667, 0.6667, 0.2457], ["H", 0.6667, 0.1667, 0.2457], ["H", 0.8333, 0.5, 0.2457], ["H", 0.0, 0.8333, 0.2457], ["H", 1.0, 0.3333, 0.2457], ["O", 0.9387, 0.8791, 0.7619], ["Zn", 0.149, 0.3349, 0.8891], ["Zn", 0.7508, 0.7061, 0.8207], ["Zn", 0.4966, 0.3334, 0.946], ["O", 0.6167, 0.6577, 0.7879], ["O", 0.9114, 0.0724, 0.6592], ["Zn", 0.0728, 0.7405, 0.7421], ["O", 0.5118, 0.852, 0.652], ["Zn", 0.3429, 0.8375, 0.6283], ["Zn", 0.8219, 0.3377, 0.626], ["O", 0.7019, 0.9224, 0.7466], ["O", 0.9983, 0.4699, 0.8162], ["O", 0.8152, 0.157, 0.8501], ["Zn", 0.0299, 0.9642, 0.7291], ["Zn", 0.6819, 0.1786, 0.9452], ["O", 0.1816, 0.7142, 0.7721], ["O", 0.2198, 0.933, 0.8149], ["O", 0.1103, 0.6261, 0.715], ["O", 0.6666, 0.3605, 0.6095], ["O", 0.812, 0.9459, 0.8821], ["Zn", 0.1574, 0.1538, 0.9438], ["O", 0.6267, 0.7002, 0.9077], ["Zn", 0.6594, 0.9938, 0.6254], ["O", 0.8308, 0.1664, 0.9626], ["O", 0.9827, 0.483, 0.9629], ["O", 0.3088, 0.4797, 0.9076], ["O", 0.071, 0.383, 0.743], ["O", 0.698, 0.6975, 0.6516], ["O", 0.3223, 0.4022, 0.7033], ["Zn", 0.6231, 0.1383, 0.8499], ["Zn", 0.4316, 0.4977, 0.7804], ["Si", 0.2357, 0.7211, 0.9416], ["Zn", 0.8369, 0.8352, 0.6272], ["O", 0.3785, 0.8253, 0.9253], ["Zn", 0.5156, 0.6771, 0.6352], ["O", 0.9998, 0.0022, 0.6094], ["Zn", 0.3185, 0.4872, 0.946], ["Zn", 0.4885, 0.8159, 0.7452], ["Zn", 0.2138, 0.5901, 0.744], ["O", 0.3923, 0.6081, 0.7517], ["Zn", 0.0054, 0.6138, 0.7918], ["Si", 0.4982, 0.9098, 0.6822], ["O", 0.9181, 0.1676, 0.7892], ["O", 0.2744, 0.7151, 0.866], ["Zn", 0.2198, 0.2726, 0.8304], ["O", 0.3372, 0.6749, 0.6103], ["O", 0.1576, 0.3402, 0.6096], ["O", 0.35, 0.5266, 0.6552], ["O", 0.4848, 0.4909, 0.9612], ["O", 0.6818, 0.2277, 0.6542], ["O", 0.5139, 0.0175, 0.9629], ["O", 0.8971, 0.5668, 0.7552], ["Zn", 0.9768, 0.4915, 0.8997], ["Zn", 0.8649, 0.0138, 0.8435], ["O", 0.513, 0.4138, 0.6646], ["O", 0.6597, 0.0123, 0.6921], ["Zn", 0.1732, 0.0134, 0.6276], ["O", 0.1692, 0.9094, 0.719], ["Zn", 0.8319, 0.5036, 0.9475], ["O", 0.5486, 0.7739, 0.8635], ["Zn", 0.8783, 0.6644, 0.884], ["Zn", 0.7363, 0.7662, 0.7554], ["O", 0.241, 0.2555, 0.6564], ["Zn", 0.8347, 0.4704, 0.8374], ["O", 0.6575, 0.6797, 0.7187], ["O", 0.1164, 0.6624, 0.9186], ["O", 0.3332, 0.162, 0.9607], ["Zn", 0.5384, 0.8638, 0.9442], ["Si", 0.1657, 0.9991, 0.8373], ["O", 0.5127, 0.9305, 0.7781], ["Zn", 0.2173, 0.7754, 0.6898], ["O", 0.8059, 0.5179, 0.6801], ["O", 0.9781, 0.5801, 0.8654], ["Zn", 0.3146, 0.1648, 0.8893], ["O", 0.024, 0.985, 0.9622], ["O", 0.2626, 0.3507, 0.7945], ["O", 0.2664, 0.9924, 0.9083], ["O", 0.2861, 0.636, 0.9625], ["O", 0.074, 0.1228, 0.7044], ["Zn", 0.006, 0.1738, 0.6265], ["O", 0.6602, 0.3337, 0.9623], ["Zn", 0.3671, 0.0156, 0.9403], ["Zn", 0.1111, 0.3184, 0.7066], ["Si", 0.4271, 0.8036, 0.8512], ["O", 0.5444, 0.4261, 0.7563], ["Zn", 0.7235, 0.5313, 0.7739], ["Si", 0.3587, 0.3986, 0.6711], ["O", 0.9961, 0.4899, 0.6115], ["O", 0.7652, 0.8886, 0.8145], ["O", 0.501, 0.0106, 0.6094], ["Zn", 0.1323, 0.5512, 0.847], ["Zn", 0.9787, 0.5166, 0.6852], ["O", 0.1571, 0.3179, 0.9621], ["O", 0.138, 0.1614, 0.9042], ["Zn", 0.7159, 0.8836, 0.7084], ["O", 0.4726, 0.9652, 0.8533], ["Zn", 0.7607, 0.6642, 0.6869], ["O", 0.827, 0.5921, 0.8086], ["O", 0.1294, 0.3614, 0.85], ["O", 0.9219, 0.8026, 0.9135], ["O", 0.7246, 0.2514, 0.7548], ["Zn", 0.6296, 0.3389, 0.6807], ["O", 0.2834, 0.1573, 0.8496], ["O", 0.8276, 0.1663, 0.6107], ["O", 0.6724, 0.8395, 0.609], ["O", 0.8818, 0.8791, 0.6961], ["O", 0.3812, 0.9585, 0.6749], ["Zn", 0.4881, 0.5065, 0.9027], ["Zn", 0.2133, 0.828, 0.886], ["Zn", 0.905, 0.3998, 0.7461], ["O", 0.4828, 0.3298, 0.9056], ["O", 0.05, 0.046, 0.8255], ["Zn", 0.0999, 0.308, 0.7754], ["Si", 0.6828, 0.7821, 0.8786], ["Zn", 0.9534, 0.2812, 0.8239], ["Zn", 0.0314, 0.827, 0.9454], ["O", 0.6637, 0.827, 0.9614], ["Zn", 0.3335, 0.0589, 0.7048], ["O", 0.1803, 0.8469, 0.6111], ["Zn", 0.0159, 0.9718, 0.8927], ["Zn", 0.6524, 0.3268, 0.8921], ["Zn", 0.0181, 0.6711, 0.6278], ["O", 0.6622, 0.1635, 0.9068], ["O", 0.4969, 0.5037, 0.609], ["O", 0.0787, 0.9552, 0.6611], ["O", 0.1912, 0.8175, 0.9622], ["O", 0.8442, 0.6729, 0.9631], ["Zn", 0.9932, 0.3247, 0.9469], ["Zn", 0.8095, 0.1778, 0.676], ["O", 0.8559, 0.6721, 0.611], ["O", 0.4251, 0.7997, 0.707], ["Zn", 0.758, 0.7547, 0.9389], ["O", 0.5025, 0.2192, 0.7085], ["O", 0.132, 0.6535, 0.6563], ["O", 0.8005, 0.495, 0.9092], ["Zn", 0.5756, 0.8157, 0.7997], ["O", 0.7412, 0.6945, 0.8612], ["Zn", 0.6601, 0.5239, 0.6313], ["Zn", 0.3286, 0.3355, 0.6212], ["Zn", 0.9355, 0.9959, 0.7904], ["Zn", 0.4763, 0.5244, 0.7264], ["Zn", 0.1906, 0.5261, 0.6341], ["Zn", 0.5234, 0.1826, 0.6266], ["Zn", 0.5801, 0.2838, 0.743], ["Si", 0.9972, 0.0168, 0.6782], ["O", 0.3443, 0.1666, 0.6104], ["Zn", 0.8177, 0.1623, 0.89], ["O", 0.9803, 0.3219, 0.9071], ["O", 0.67, 0.3234, 0.8528], ["O", 0.0912, 0.8968, 0.8639], ["O", 0.4002, 0.7472, 0.8198], ["Zn", 0.3253, 0.8586, 0.797], ["O", 0.9779, 0.3415, 0.6841], ["Zn", 0.7145, 0.0822, 0.7665]]}, "definitions": "The barrier for holes is the channel's valence edge less the insulator's, and that for electrons is the insulator's conduction edge less the channel's. By our own rule, the glass's valence edge passes over one filled level for every 20 anions, which in oxides usually puts it 0.2 to 0.7 eV under the highest, and with nitrogen can put it further. Its conduction edge passes over up to as many empty levels that are spread over fewer than ten atoms.", "run_times": ["r²SCAN and HSE06 on the channel's crystal (4 atoms): 11 s on 16 vCPUs (Intel Xeon).", "melt, quench and vibrations of the glass with PET-MAD, 6 runs (137 atoms): 2,350 to 3,089 s each on 4 vCPUs (AMD EPYC).", "r²SCAN relaxation of the glass in the DFT code, 6 runs (137 atoms): 147 to 1,502 s each on 16 vCPUs (AMD EPYC, Intel Xeon).", "levels of the glass in the DFT code, once with HSE06 and twice with dielectric-dependent PBE0, 6 runs (137 atoms): 474 to 1,198 s each on 16 vCPUs (AMD EPYC, Intel Xeon).", "melt and quench of the insulator on the channel with PET-MAD, 10 runs (322 atoms): 1,281 to 2,316 s each on 16 vCPUs (AMD EPYC).", "r²SCAN relaxation of the stack in the DFT code, 10 runs (412 atoms): 392 to 889 s each on 16 vCPUs (AMD EPYC, Intel Xeon)."]}